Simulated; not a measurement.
{"series": "The ions of BH₃₋ₙMeₙ, in the gas", "what_changes": "the number of H ligands that Me replaces, n", "about": "These values are gathered from the members' own records, and the series may have further members that aren't given here. A pair of members is compared in the methods that have both. The methods disagree on it if two put it in opposite orders, each by more than any stated margin, and it's otherwise too close to tell if one is within that margin. Signs are counted likewise. A percentage is null where the mean size is within the margin. Agreement between methods doesn't show that they're right.", "quantities": [{"quantity": "the vertical ionisation energy, in eV", "methods_and_checks": ["Single points in PySCF, in a triple-zeta basis with diffuse functions (quadruple zeta for CCSD(T)), on ωB97X-D3(BJ) structures, with a shared spin–orbit shift and, unless the value is vertical, zero-point energy. A member may never have been made. The check that follows covers only the members that are marked as within it. On 58 measured vertical ionisation energies of main-group molecules (all closed-shell, and mostly halides, hydrides and organics), ωB97M-V is off by a mean of 0.14 eV (1.3%), which passes the limit of 3% that was set beforehand, as do its trends."], "members": [{"member": "BH3", "note": "It's within the check.", "ωB97M-V": 13.18, "PBE0-D3(BJ)": 13.02, "r²SCAN-D4": 12.94, "B2GP-PLYP-D3(BJ)": 13.15, "CCSD(T)": 13.29}, {"member": "BH2Me", "note": "It's within the check.", "ωB97M-V": 11.89, "PBE0-D3(BJ)": 11.67, "r²SCAN-D4": 11.49, "B2GP-PLYP-D3(BJ)": 11.93, "CCSD(T)": 12.13}, {"member": "BHMe2", "note": "It's within the check.", "ωB97M-V": 11.26, "PBE0-D3(BJ)": 11.03, "r²SCAN-D4": 10.83, "B2GP-PLYP-D3(BJ)": 11.3, "CCSD(T)": 11.5}, {"member": "BMe3", "note": "It's within the check.", "ωB97M-V": 10.82, "PBE0-D3(BJ)": 10.58, "r²SCAN-D4": 10.39, "B2GP-PLYP-D3(BJ)": 10.84, "CCSD(T)": 11.01}], "agreement": {"margin": 0.05, "all methods": {"on_each_member's_sign": {"agree": 4, "disagree": 0}, "on_each_pair's_order": {"agree": 6, "disagree": 0}}, "PBE0-D3(BJ) against ωB97M-V": {"on_each_member's_sign": {"agree": 4, "disagree": 0}, "on_each_pair's_order": {"agree": 6, "disagree": 0}, "mean_difference": -0.213, "mean_absolute_difference_as_percent_of_the_mean_size": 1.8, "mean_absolute_difference_in_changes_between_members_as_percent_of_their_mean_size": 3.2}, "r²SCAN-D4 against ωB97M-V": {"on_each_member's_sign": {"agree": 4, "disagree": 0}, "on_each_pair's_order": {"agree": 6, "disagree": 0}, "mean_difference": -0.375, "mean_absolute_difference_as_percent_of_the_mean_size": 3.2, "mean_absolute_difference_in_changes_between_members_as_percent_of_their_mean_size": 7.8}, "B2GP-PLYP-D3(BJ) against ωB97M-V": {"on_each_member's_sign": {"agree": 4, "disagree": 0}, "on_each_pair's_order": {"agree": 6, "disagree": 0}, "mean_difference": 0.0175, "mean_absolute_difference_as_percent_of_the_mean_size": 0.3, "mean_absolute_difference_in_changes_between_members_as_percent_of_their_mean_size": 3.0}, "CCSD(T) against ωB97M-V": {"on_each_member's_sign": {"agree": 4, "disagree": 0}, "on_each_pair's_order": {"agree": 6, "disagree": 0}, "mean_difference": 0.195, "mean_absolute_difference_as_percent_of_the_mean_size": 1.7, "mean_absolute_difference_in_changes_between_members_as_percent_of_their_mean_size": 5.7}}}, {"quantity": "the adiabatic ionisation energy, in eV", "methods_and_checks": ["Single points in PySCF, in a triple-zeta basis with diffuse functions (quadruple zeta for CCSD(T)), on ωB97X-D3(BJ) structures, with a shared spin–orbit shift and, unless the value is vertical, zero-point energy. A member may never have been made. Each ion has the lowest form that any start reached. Other isomers weren't searched for, and may lie lower. The check that follows covers only the members that are marked as within it. On 34 measured adiabatic ionisation energies of main-group molecules (mostly small hydrides, halides and alkyls, and none of Ga, In, Sn or Zn), ωB97M-V is off by a mean of 0.16 eV (1.6%), which passes the limit of 3% that was set beforehand, as do its trends."], "members": [{"member": "BH3", "note": "It's within the check.", "ωB97M-V": 11.87, "PBE0-D3(BJ)": 11.75, "r²SCAN-D4": 11.71, "B2GP-PLYP-D3(BJ)": 11.86, "CCSD(T)": 11.98}, {"member": "BH2Me", "note": "It's within the check.", "ωB97M-V": 10.82, "PBE0-D3(BJ)": 10.69, "r²SCAN-D4": 10.59, "B2GP-PLYP-D3(BJ)": 10.83, "CCSD(T)": 10.95}, {"member": "BHMe2", "note": "It's within the check.", "ωB97M-V": 10.18, "PBE0-D3(BJ)": 10.01, "r²SCAN-D4": 9.9, "B2GP-PLYP-D3(BJ)": 10.21, "CCSD(T)": 10.35}, {"member": "BMe3", "note": "It's within the check.", "ωB97M-V": 9.79, "PBE0-D3(BJ)": 9.61, "r²SCAN-D4": 9.47, "B2GP-PLYP-D3(BJ)": 9.8, "CCSD(T)": 9.95}], "agreement": {"margin": 0.05, "all methods": {"on_each_member's_sign": {"agree": 4, "disagree": 0}, "on_each_pair's_order": {"agree": 6, "disagree": 0}}, "PBE0-D3(BJ) against ωB97M-V": {"on_each_member's_sign": {"agree": 4, "disagree": 0}, "on_each_pair's_order": {"agree": 6, "disagree": 0}, "mean_difference": -0.15, "mean_absolute_difference_as_percent_of_the_mean_size": 1.4, "mean_absolute_difference_in_changes_between_members_as_percent_of_their_mean_size": 3.2}, "r²SCAN-D4 against ωB97M-V": {"on_each_member's_sign": {"agree": 4, "disagree": 0}, "on_each_pair's_order": {"agree": 6, "disagree": 0}, "mean_difference": -0.247, "mean_absolute_difference_as_percent_of_the_mean_size": 2.3, "mean_absolute_difference_in_changes_between_members_as_percent_of_their_mean_size": 7.7}, "B2GP-PLYP-D3(BJ) against ωB97M-V": {"on_each_member's_sign": {"agree": 4, "disagree": 0}, "on_each_pair's_order": {"agree": 6, "disagree": 0}, "mean_difference": 0.01, "mean_absolute_difference_as_percent_of_the_mean_size": 0.1, "mean_absolute_difference_in_changes_between_members_as_percent_of_their_mean_size": 1.7}, "CCSD(T) against ωB97M-V": {"on_each_member's_sign": {"agree": 4, "disagree": 0}, "on_each_pair's_order": {"agree": 6, "disagree": 0}, "mean_difference": 0.143, "mean_absolute_difference_as_percent_of_the_mean_size": 1.3, "mean_absolute_difference_in_changes_between_members_as_percent_of_their_mean_size": 3.1}}}, {"quantity": "the peak of the total cross section for ionisation by electrons, in Å²", "methods_and_checks": ["The binary-encounter-Bethe (BEB) model, on PySCF's Hartree–Fock orbitals with its threshold moved to DFT's ionisation energy, or on G₀W₀'s levels from ωB97X-D3(BJ). Both have core potentials beyond Ne. On 13 measured peak cross sections of main-group molecules (etchants, CO2 and halides of Si, Ga, Ge and Sn), BEB on Hartree–Fock's levels is off by a mean of 1.54 Å² (20.6%), and it misses the limits that were set beforehand (20% in values, 50% in their differences, and 85% of those with the right sign). On those 13, BEB on G₀W₀'s levels is off by 22.7%, and misses the limits too. On 7 more (alcohols, oxides of nitrogen and C2H2), which are too few to judge, the two are off by 12.5% and 20.6%, or 16.1% and 19.5% with a rough value for SiMe4."], "members": [{"member": "BH3", "BEB on Hartree–Fock's levels": 3.24, "BEB on G₀W₀'s levels": 3.23}, {"member": "BH2Me", "BEB on Hartree–Fock's levels": 5.69, "BEB on G₀W₀'s levels": 5.97}, {"member": "BHMe2", "BEB on Hartree–Fock's levels": 8.23, "BEB on G₀W₀'s levels": 8.82}, {"member": "BMe3", "BEB on Hartree–Fock's levels": 11.1, "BEB on G₀W₀'s levels": 11.8}], "agreement": {"BEB on G₀W₀'s levels against BEB on Hartree–Fock's levels": {"on_each_member's_sign": {"agree": 4, "disagree": 0}, "on_each_pair's_order": {"agree": 6, "disagree": 0}, "mean_difference": 0.39, "mean_absolute_difference_as_percent_of_the_mean_size": 5.6, "mean_absolute_difference_in_changes_between_members_as_percent_of_their_mean_size": 9.3}}}, {"quantity": "the mean static electronic polarisability, in Å³", "methods_and_checks": ["ωB97M-V without its VV10 term, in PySCF, with all electrons in x2c-TZVPPall and diffuse functions. The polarisability is the electronic part alone, from the dipole in small static fields. The check that follows covers only the members that are marked as within it. On 16 measured polarisabilities (of hydrides, halides, three metallocenes and OsO4), ωB97M-V is off by a mean of 0.31 Å³ (3.6%), which passes the limit of 6% that was set beforehand, as do its trends."], "members": [{"member": "BH3", "ωB97M-V": 2.6}, {"member": "BH2Me", "ωB97M-V": 4.43}, {"member": "BHMe2", "ωB97M-V": 6.25}, {"member": "BMe3", "ωB97M-V": 8.11}]}]}